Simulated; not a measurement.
{"formula": "V2O3", "space_group": "P2_1/c", "property": "altermagnetism and spin splitting", "method": {"name": "r²SCAN+U (U = 1 eV on V)", "program": "dft", "known_error": "Its classing of a given order agreed with a second analysis for all 137 antiferromagnets in our tests, so it is as sure as the calculated order and structure."}, "notes": ["These values belong to the calculated collinear order, which may well not be the real one, and another order would have others.", "The remaining notes are on the crystal's structure and ground state.", "In our tests on oxides, the gap in r²SCAN with a U missed measured ones by 0.5 eV on average, and was about as often too wide as too narrow.", "r²SCAN+U can choose the wrong magnetic order, or give one to a crystal that really has none."], "caution": "The crystal's structure or ground state is in some doubt; see the notes after the results.", "values": {"is_altermagnet": false, "largest_spin_moment_within_a_sphere_μB": 1.54, "best_other_order_less_best_altermagnet_meV_per_magnetic_atom": -12}, "measured": ["Measured on V2O3 (monoclinic, C2/c): ordered moment 1.2 μB (for V, antiferromagnetic phase).", "Measured on V2O3 (monoclinic, C2/c): ordered moment 1.25 μB (for V, antiferromagnetic phase).", "Measured on V2O3 (phase not stated): ordered moment 1.2 μB (for V, antiferromagnetic insulating phase)."], "structure": {"cell": {"a": 3.69, "b": 11.855, "c": 5.369, "beta": 108.01}, "sites": [["V", "4e", 0.1135, 0.1598, 0.1727], ["V", "4e", 0.3397, 0.0507, 0.7122], ["O", "4e", 0.1751, 0.5051, 0.818], ["O", "4e", 0.1814, 0.1932, 0.5425], ["O", "4e", 0.4283, 0.6093, 0.4139]], "relaxed_in": "r²SCAN+U (U = 1 eV on V)", "starting_structure": "a calculated one from the Materials Project"}, "ground_state": {"method": "r²SCAN+U", "program": "dft", "energy_above_hull_meV_per_atom": 99, "magnetic_order": "antiferromagnetic", "kind_of_order_is_decided_in_this_method": false}, "notes_on_the_results": {"notes": ["In the calculated order, spins are parallel out to 3.04 Å, and opposed in all of the V2–V2 pairs at 3.06 Å and in all at 3.11 Å. An element's sites are numbered as they come in the structure. The real crystal's pattern can be another.", "It isn't an altermagnet, since an inversion takes one spin's atoms to the other's, which makes the two spins' bands the same at every k-point. Of the orders that were searched, the best altermagnet lies 12 meV per V higher. That compares the best order of each sort on the structure and k-points of the search's rougher runs, and so leaves out what each gains by relaxing.", "The remaining notes are on the crystal's structure and ground state.", "The crystal lies 99 meV per atom above another structure of this formula, a measured one (COD 1532125) in space group C2/c."]}}